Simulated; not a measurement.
{"formula": "Sr5Ir2Ga5", "space_group": "C2/m", "property": "electric field gradients and quadrupole couplings", "method": {"name": "r²SCAN", "program": "dft", "known_error": "These runs use's own PAW data, which differ from the ground state's."}, "notes": ["The gradients are for atoms at rest. Vzz is the tensor's principal value of largest size. A coupling is the size of eQVzz/h, for the isotope's tabulated quadrupole moment Q (Stone, IAEA, INDC(NDS)-0833, 2021). A site's number counts its element's sites in the structure's order.", "Spin–orbit coupling is left out, which can move the gradients at and beside Ir. In our tests it moved some heavy elements' by next to nothing, and Bi's in Bi₂Se₃ by over half."], "values": {"sites": {"Sr1": {"Vzz_1e21_V_per_m2": 8.24, "asymmetry": 0.74, "isotope": "87Sr", "quadrupole_coupling_size_MHz": 60.7, "highest_NQR_line_MHz": 9.66}, "Sr2": {"Vzz_1e21_V_per_m2": -6.29, "asymmetry": 0.78, "isotope": "87Sr", "quadrupole_coupling_size_MHz": 46.4, "highest_NQR_line_MHz": 7.33}, "Sr3": {"Vzz_1e21_V_per_m2": -5.51, "asymmetry": 0.33, "isotope": "87Sr", "quadrupole_coupling_size_MHz": 40.6, "highest_NQR_line_MHz": 6.71}, "Ir": {"Vzz_1e21_V_per_m2": 14.6, "asymmetry": 0.48, "Vzz_axis": "at 85° to its shortest bond (to Ga)", "isotope": "191Ir", "quadrupole_coupling_size_MHz": 288, "highest_NQR_line_MHz": 149}, "Ga1": {"Vzz_1e21_V_per_m2": -2.06, "asymmetry": 0.28, "isotope": "69Ga", "quadrupole_coupling_size_MHz": 8.51, "highest_NQR_line_MHz": 4.31}, "Ga2": {"Vzz_1e21_V_per_m2": -11.2, "asymmetry": 0.5, "isotope": "69Ga", "quadrupole_coupling_size_MHz": 46.3, "highest_NQR_line_MHz": 24.1}, "Ga3": {"Vzz_1e21_V_per_m2": -13.7, "asymmetry": 0.02, "isotope": "69Ga", "quadrupole_coupling_size_MHz": 56.5, "highest_NQR_line_MHz": 28.3}}}, "structure": {"cell": {"a": 16.265, "b": 4.254, "c": 11.965, "beta": 126.73}, "sites": [["Sr", "2a", 0, 0, 0], ["Sr", "4i", 0.3067, 0, 0.4242], ["Sr", "4i", 0.3778, 0, 0.1805], ["Ir", "4i", 0.3923, 0, 0.7414], ["Ga", "2c", 0, 0, 0.5], ["Ga", "4i", 0.0675, 0, 0.316], ["Ga", "4i", 0.2956, 0, 0.838]], "relaxed_in": "r²SCAN", "starting_structure": "a calculated one from the Alexandria database"}, "ground_state": {"method": "r²SCAN", "program": "dft", "energy_above_hull_meV_per_atom": 109, "magnetic_order": "none"}, "notes_on_the_results": {"notes": ["By Löwdin's projections in the DFT code, Ir's d orbitals hold 8.18 electrons, and dxy + dx²−y² − (dxz + dyz)/2 − dz² is −0.19, with z along the axis of Vzz. These counts move charge from anions to cations, so they compare only between sites with like neighbours, and to about 0.03 electron. A positive imbalance makes Vzz more positive, but uneven p orbitals, which aren't counted, often outweigh it.", "The gradient at Ir is less sure than the known error says.", "At Sr1, Sr2, Sr3, Ga1, Ga2 and Ga3, a coarser mesh of k-points may change the gradient by up to a quarter, or by 0.04 × 10²¹ V/m² where it is small."]}, "run_times": {"this_property": ["r²SCAN single point with electric field gradients (12 atoms, 648 k-points): 45 s on 16 vCPUs (Intel Xeon).", "r²SCAN single point with electric field gradients on a coarser k-mesh as a check (12 atoms, 300 k-points): 87 s on 4 vCPUs (Intel Xeon).", "r²SCAN single point (12 atoms, 300 k-points): 39 s on 16 vCPUs (Intel Xeon).", "Together these used 28 vCPU-minutes."]}}